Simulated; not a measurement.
{"film": "amorphous In–Ga–Zn oxide (In:Ga:Zn = 1:3:6)", "defect": "an oxygen vacancy", "method": "Plane-wave PAW DFT in VASP 6.6.1, with the potentials In_d, Ga_d_GW, Zn, O and H, at 450 eV, in a periodic amorphous cell of about 72 metal atoms, made self-consistent at the one k-point (¼, ¼, ¼). Each run begins with a rough one in PBEsol, which in a charged cell gives a BRMIX warning, as it starts from neutral atoms. Every run is a single point at a structure that r²SCAN relaxed in our DFT code, in a cell that a learned potential had quenched. A defect's structure is a minimum from a search about one site. It needn't be the lowest there, nor its charge the stable one. The cell has one defect for about 100 O, and a uniform background cancels any charge. Its O are matched to the perfect film's by the least movement, which also names any vacant site, and a distance from the defect is from the nearest of that site and its H. The O K edge is the absorption of X-rays by one O's 1s electron, in the dipole approximation, as the mean of three polarisations. The cell is made self-consistent, without spin, with a whole 1s electron or half of one taken from that O and from the cell, in the meta-GGA r²SCAN or LAK. With that density held, the empty levels are found at four special k-points. A line's energy is its level, plus the cost in total energy of the whole hole in the same functional, plus one constant for each method, which puts crystalline ZnO's highest peak at 537.6 eV, the median of seven published spectra, which span 1.1 eV. Lines are Gaussians, 1 eV wide at half height, and there are no vibrations or excitations of a second electron. Everything is for 528 to 548 eV. The edge is where the cross-section first reaches 0.25 Mb, the mean energy is weighted by it, and a peak is a maximum that stands out by 3% of the highest. An initial-state shift is the depth of r²SCAN's 1s level with no hole, less the mean in the perfect cell. For that, the levels of the half of the atoms that lie furthest from the defect are aligned with the perfect cell's. The O is the hydroxyl's, or at a vacancy the one within 4 Å whose level the vacancy changes most, up or down. It's compared with the O at the same site of the perfect film. A film's spectrum would be the mean over all its O. The initial-state shifts aren't corrected for the charged defect's periodic images or background. In, Ga and Zn count as bonded to O within 2.65, 2.35 and 2.5 Å, and to H within 2.45, 2.2 and 2.25, and H to O within 1.3.", "film's_making": "The film is modelled by 8 cubic, periodic and stoichiometric cells of 154 atoms, with no surface and no hydrogen of their own. A learned potential cooled each from a melt, at 10 K/ps from 1,900 to 700 K, at no pressure. r²SCAN relaxed the cells to zero pressure, though a cube keeps a shear stress of about 1 GPa, and aged them: it put a vacancy (neutral, and +2) or a proton at each O, or a hydride beside each metal atom, relaxed, undid that and relaxed again, and kept any form that was over 0.04 eV lower with no O–O or metal–metal bond. A wider search can still find lower ones. A sputtered or ALD film isn't made so, and its structure may differ.", "known_errors": "At three sites in r²SCAN with a whole hole, a 3×3×3 mesh in place of the four k-points changed the cross-section by 1% on average, and moved the edge and peaks by at most 0.1 eV, though a faint peak can come or go. No larger cell was tried, and no second code has repeated a spectrum.", "lab_check": "Six measured peaks of crystalline β-Ga₂O₃, In₂O₃ and Mg(OH)₂ were compared with our nearest ones. On the scale that we had fixed beforehand, from the highest peaks of ZnO and MgO, r²SCAN's with a whole hole were 1.0 eV off on average, or 30% of the peaks' spacing, which misses our bar of 15%. That matched different peaks of MgO, so after seeing the spectra we set the scale here on ZnO alone. On it the miss is 0.5 eV (15%) with a whole hole in either functional, which is no fresh test. Half a hole does as well on the oxides, but gives no separate first peak in the hydroxide. The heights weren't checked, and we found no measured spectrum of a film like these or of a defect.", "series": "O K edges: oxygen vacancies in amorphous In–Ga–Zn oxide (In:Ga:Zn = 1:3:6)", "cell": {"name": "cell 7, site 73", "atoms_with_no_defect": "In7 Ga21 Zn42 O84", "side_Å": 12.59, "film's_density_g/cm³": 5.44}, "charge": "+2", "metals_about_the_vacant_site_in_the_perfect_film": "Zn4", "atoms_within_4_Å_of_the_defect_or_described_below,_by_their_numbers_in_this_cell,_xyz_in_Å": "the vacant site: 0.00 0.00 0.00; Zn 38: 0.71 -0.49 2.22; O 138: 1.95 0.88 1.43; Zn 56: 1.89 2.10 -0.11; Zn 64: -2.87 0.01 -0.76; O 113: -2.15 -1.78 -1.16; O 110: -2.69 1.16 0.96; Zn 36: 2.94 -0.66 0.70; O 119: 2.65 -1.54 -0.96; O 125: -0.60 0.75 -3.10; O 117: -0.70 0.12 3.16; O 70: 2.10 1.66 -2.03; O 135: 2.03 -1.84 2.17; Ga 18: -2.45 0.33 2.59; O 86: 0.97 3.47 0.81; Zn 46: 2.94 -0.17 -2.24; O 95: -2.93 1.61 -1.83; Ga 10: -1.19 -2.73 -2.43; O 126: 0.79 -3.77 0.17; Ga 14: -1.53 2.31 -2.85", "about_this_form": ["The film doesn't go back once this defect is undone, so its changes include a lasting rearrangement."], "O": "atom 138", "is": "the most changed O within 4 Å", "neighbours_(and_how_many_O_each_metal_has)": "Ga at 1.94 Å (4 O), Zn at 1.96 Å (4 O), Zn at 1.97 Å (4 O), Zn at 2.01 Å (3 O)", "from_the_defect_Å": 2.57, "in_the_perfect_film": "Ga at 1.87 Å (4 O), Zn at 1.96 Å (4 O), Zn at 2.03 Å (4 O), Zn at 2.04 Å (4 O)", "moved_from_there_Å": 0.22, "initial-state_shift_in_r²SCAN_eV": 0.84, "of_which_the_change_from_the_perfect_film_eV": 0.57, "absorption_in_the_perfect_film": {"cross-section_in_Mb_at_every_0.5_eV_from_528_eV": {"r²SCAN, whole hole": "0.00 0.00 0.00 0.00 0.00 0.00 0.01 0.03 0.09 0.25 0.47 0.68 0.91 1.02 1.00 0.93 0.86 0.90 1.03 1.13 1.03 0.74 0.60 0.58 0.51 0.43 0.41 0.40 0.39 0.42 0.46 0.48 0.50 0.48 0.44 0.41 0.35 0.32 0.38 0.43 0.40", "r²SCAN, half a hole": "0.00 0.00 0.00 0.00 0.00 0.00 0.02 0.07 0.16 0.27 0.39 0.55 0.74 0.86 0.92 0.92 0.93 1.03 1.23 1.39 1.21 0.96 0.88 0.80 0.66 0.57 0.55 0.51 0.51 0.52 0.55 0.61 0.62 0.57 0.54 0.47 0.40 0.43 0.49 0.48 0.43", "LAK, whole hole": "0.00 0.00 0.00 0.00 0.00 0.00 0.01 0.04 0.12 0.28 0.49 0.69 0.92 1.01 0.98 0.90 0.83 0.89 1.01 1.08 0.92 0.67 0.59 0.56 0.48 0.41 0.39 0.38 0.38 0.41 0.44 0.45 0.48 0.45 0.42 0.40 0.34 0.32 0.39 0.43 0.39"}, "peaks_in_eV_(and_Mb)": {"r²SCAN, whole hole": "534.5 (1.02), 537.6 (1.13), 544.0 (0.50)", "r²SCAN, half a hole": "537.5 (1.39), 543.8 (0.63), 547.1 (0.49)", "LAK, whole hole": "534.5 (1.01), 537.4 (1.08), 544.0 (0.48), 547.4 (0.43)"}, "edge_eV": {"r²SCAN, whole hole": 532.5, "r²SCAN, half a hole": 532.4, "LAK, whole hole": 532.42}, "mean_energy_eV": {"r²SCAN, whole hole": 538.91, "r²SCAN, half a hole": 539.29, "LAK, whole hole": 538.86}}, "absorption_with_the_defect": {"cross-section_in_Mb_at_every_0.5_eV_from_528_eV": {"r²SCAN, whole hole": "0.00 0.00 0.00 0.00 0.00 0.00 0.00 0.02 0.06 0.23 0.60 0.98 1.09 0.98 0.89 0.98 0.95 0.91 0.96 0.97 0.90 0.76 0.63 0.54 0.46 0.43 0.41 0.38 0.36 0.35 0.38 0.43 0.46 0.44 0.40 0.36 0.36 0.37 0.38 0.37 0.38", "r²SCAN, half a hole": "0.00 0.00 0.00 0.00 0.00 0.00 0.01 0.04 0.13 0.29 0.50 0.75 0.91 0.88 0.91 0.97 1.01 1.11 1.21 1.26 1.20 1.00 0.86 0.71 0.63 0.59 0.52 0.47 0.44 0.45 0.48 0.53 0.56 0.53 0.47 0.45 0.43 0.43 0.42 0.43 0.43", "LAK, whole hole": "0.00 0.00 0.00 0.00 0.00 0.00 0.01 0.04 0.11 0.35 0.72 0.91 0.93 0.88 0.91 0.98 0.93 0.90 0.94 0.94 0.85 0.69 0.58 0.52 0.45 0.41 0.38 0.35 0.35 0.35 0.38 0.42 0.43 0.40 0.38 0.35 0.36 0.37 0.36 0.37 0.38"}, "peaks_in_eV_(and_Mb)": {"r²SCAN, whole hole": "533.9 (1.09), 535.6 (0.98), 537.3 (0.97), 544.0 (0.46)", "r²SCAN, half a hole": "534.1 (0.92), 537.6 (1.27), 544.0 (0.56)", "LAK, whole hole": "533.9 (0.94), 535.5 (0.98), 537.3 (0.95), 543.8 (0.43)"}, "edge_eV": {"r²SCAN, whole hole": 532.54, "r²SCAN, half a hole": 532.4, "LAK, whole hole": 532.33}, "mean_energy_eV": {"r²SCAN, whole hole": 538.69, "r²SCAN, half a hole": 539.03, "LAK, whole hole": 538.61}}, "change_from_the_perfect_film_eV": {"edge": {"r²SCAN, whole hole": 0.04, "r²SCAN, half a hole": 0.0, "LAK, whole hole": -0.09}, "mean energy": {"r²SCAN, whole hole": -0.22, "r²SCAN, half a hole": -0.26, "LAK, whole hole": -0.25}}, "run_times": ["r²SCAN ground state, with core levels and field gradients, in VASP, 2 runs (153 to 154 atoms): 359 to 504 s each on 16 vCPUs (AMD EPYC, Intel Xeon).", "r²SCAN single point with a core hole, and its absorption at that density, in VASP, 2 runs (153 to 154 atoms): 2,521 to 3,726 s each on 16 vCPUs (AMD EPYC, Intel Xeon).", "r²SCAN single point with half a core hole, and its absorption at that density, in VASP, 2 runs (153 to 154 atoms): 1,225 to 6,175 s each on 16 vCPUs (AMD EPYC).", "LAK single point with a core hole, and its absorption at that density, in VASP, 2 runs (153 to 154 atoms): 1,199 to 2,358 s each on 16 vCPUs (AMD EPYC).", "LAK ground state, with core levels and field gradients, in VASP, 2 runs (153 to 154 atoms): 484 to 756 s each on 16 vCPUs (AMD EPYC, Intel Xeon)."]}